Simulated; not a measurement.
{"series": "Responses to fields and strains: Hf0.5Zr0.5O2 with n Si on cation sites, in a cell of 32 formula units, as a (001) film at +2% strain", "what_changes": "the number n", "about": "These values are gathered from the members' own records, and the series may have further members that aren't given here. A pair of members is compared in the methods that have both. The methods disagree on it if two put it in opposite orders, each by more than any stated margin, and it's otherwise too close to tell if one is within that margin. Signs are counted likewise. A percentage is null where the mean size is within the margin. Agreement between methods doesn't show that they're right.", "quantities": [{"quantity": "the monoclinic phase's static permittivity normal to the film, with its long axis (when stress-free) in the film's plane and its twofold axis in the film's plane", "methods_and_checks": ["DFT, for one domain at 0 K, from structures that the learned potential PET-MAD proposed. Each functional has its own relaxations. Against measurements, the static permittivity of stress-free cells in r²SCAN+rVV10 had errors of −31 to +145% (8 values) in HfO2 and its alloys and −11 to +27% (6 values) in ZrO2 and its alloys."], "members": [{"member": "n = 0 (Hf16Zr16O64)", "r²SCAN+rVV10": 20.9, "r²SCAN": 21.4, "PBEsol": 22.1, "LDA": 21.0}, {"member": "n = 2 (Hf15Zr15Si2O64)", "r²SCAN+rVV10": 20.1, "r²SCAN": 20.6, "PBEsol": 21.0, "LDA": 20.0}], "agreement": {"margin": 0.2, "all methods": {"on_each_member's_sign": {"agree": 2, "disagree": 0}, "on_each_pair's_order": {"agree": 1, "disagree": 0}}, "r²SCAN against r²SCAN+rVV10": {"on_each_member's_sign": {"agree": 2, "disagree": 0}, "on_each_pair's_order": {"agree": 1, "disagree": 0}, "mean_difference": 0.5, "mean_absolute_difference_as_percent_of_the_mean_size": 2.4, "mean_absolute_difference_in_changes_between_members_as_percent_of_their_mean_size": 0.0}, "PBEsol against r²SCAN+rVV10": {"on_each_member's_sign": {"agree": 2, "disagree": 0}, "on_each_pair's_order": {"agree": 1, "disagree": 0}, "mean_difference": 1.05, "mean_absolute_difference_as_percent_of_the_mean_size": 5.1, "mean_absolute_difference_in_changes_between_members_as_percent_of_their_mean_size": 37.5}, "LDA against r²SCAN+rVV10": {"on_each_member's_sign": {"agree": 2, "disagree": 0}, "on_each_pair's_order": {"agree": 1, "disagree": 0}, "mean_difference": 0.0, "mean_absolute_difference_as_percent_of_the_mean_size": 0.5, "mean_absolute_difference_in_changes_between_members_as_percent_of_their_mean_size": 25.0}}}]}